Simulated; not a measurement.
{"formula": "NbMn2Ni9", "space_group": "P4/mmm", "property": "plasma frequency and Fermi velocity", "method": {"name": "r²SCAN", "program": "The DFT code and BoltzTraP2 26.3.1", "known_error": "In our tests on 28 metals, its plasma frequencies missed the measured ones by 13% in the median and were mostly too high, most of all in the magnets Fe and FeSn, at 1.7 and 2.6 times the measured."}, "notes": ["BoltzTraP2 interpolated the bands from 355 irreducible k-points. The sums over the Fermi surface are at 300 K, without spin–orbit coupling. The plasma frequency is Drude's, unscreened. All electrons are taken to have one mean free path λ, which isn't calculated. Correlations that make electrons heavier are left out.", "These are the figures of the magnetic order that is given, and can change much with that order.", "The remaining notes are on the crystal's structure and ground state.", "r²SCAN can give a metal moments that are too large, or that the real one lacks, and can choose the wrong order."], "caution": "The crystal's structure or ground state is in some doubt; see the notes after the results.", "structure": {"cell": {"a": 3.588, "c": 10.734}, "sites": [["Nb", "1a", 0, 0, 0], ["Mn", "2g", 0, 0, 0.3387], ["Ni", "1c", 0.5, 0.5, 0], ["Ni", "2e", 0, 0.5, 0.5], ["Ni", "2h", 0.5, 0.5, 0.334], ["Ni", "4i", 0, 0.5, 0.17]], "relaxed_in": "r²SCAN", "starting_structure": "a calculated one from the Alexandria database"}, "values": {"plasma_frequency_eV": 3.22, "rms_fermi_velocity_1e5_m_per_s": 3.03, "resistivity_times_mean_free_path_1e-16_ohm_m2": 17.3, "lowest_plasma_frequency_eV": 2.17, "highest_plasma_frequency_eV": 3.64, "resistivity_times_mean_free_path_along_best_axis_1e-16_ohm_m2": 14.2, "resistivity_times_mean_free_path_along_worst_axis_1e-16_ohm_m2": 31.5, "spin_polarisation_of_current_percent": 20}, "ground_state": {"method": "r²SCAN", "program": "dft", "energy_above_hull_meV_per_atom": 15, "magnetic_order": "ferromagnetic", "kind_of_order_is_decided_in_this_method": false}, "notes_on_the_results": {"notes": ["The plasma frequency is 3.64 eV in the ab plane and 2.17 along c, with a root mean square of 3.22.", "The resistivity times λ is 14.2 × 10⁻¹⁶ Ω m² in the ab plane and 31.5 along c, with a harmonic mean of 17.3.", "The mean plasma frequency is 2.50 eV for the majority spin and 2.03 eV for the minority spin, which add in squares. In these sums the two spins have 0.21 and 0.29 states per eV and atom, with root-mean-square velocities of 3.64 and 2.50 × 10⁵ m/s. With one relaxation time, the current's spin polarisation is 20%, in favour of the majority spin.", "The remaining notes are on the crystal's structure and ground state.", "The magnetic order is undecided, since the lowest states are too close to rank with confidence."]}, "run_times": {"this_property": ["r²SCAN single point with band energies, 6 runs (12 atoms, 784 k-points, spin-polarised): from 18 s (bands at 60 k-points) to 46 s (bands at 320 k-points) on 16 vCPUs (AMD EPYC), summing to 3.1 min.", "BoltzTraP2, band interpolation and Boltzmann transport, 3 runs (12 atoms): from 6 s (18 bands, 60 irreducible k-points) to 9 s (20 bands, 355 irreducible k-points) on 4 vCPUs (AMD EPYC), summing to 22 s.", "Together these used 51 vCPU-minutes."]}}